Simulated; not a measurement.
{"formula": "LaB2C", "space_group": "Pbam", "property": "relaxed structure and formation energy", "method": {"name": "r²SCAN", "program": "dft", "known_error": "On alloys and other crystals with few anions or none in our tests, it missed measured formation enthalpies by 0.05 eV per atom and volumes by 1.5% on average. Its competing phases and elements may have used any of our builds. Put on one zero, their energies agreed within 0.13 meV per atom in nine of ten, but about one magnetic run in fifty ended in another state."}, "notes": ["A learned potential took the relaxation's first steps, and DFT finished it. No distortion of lower symmetry was looked for, except any that an order of spins or orbitals brings, so the crystal may be unstable against one.", "The hull is built from a list of measured and predicted phases of these elements, in the same method. Most of those were relaxed by a learned potential and then loosely by DFT, which in a few left the potential's cell as it was.", "The states at the Fermi level are averaged over about 0.1 eV.", "A label such as B1 counts that element's sites, in the structure's order.", "The formation energy is relative to double hcp La, α-rhombohedral B and graphite."], "values": {"formation_energy_eV_per_atom": -0.465, "energy_above_hull_meV_per_atom": 77, "cohesive_energy_eV_per_atom": 6.45, "band_gap_eV": 0.0, "states_at_fermi_level_per_eV_per_atom": 0.2, "unenhanced_sommerfeld_coefficient_mJ_per_K2_per_mol_of_atoms": 0.48, "density_g_per_cm3": 5.81, "volume_Å3_per_atom": 12.33, "magnetic_order": "none", "dimensions_of_bonding": 3, "is_polar": false, "nearest_neighbours_Å": {"B–C": 1.6, "La–C": 2.73}, "neighbours": {"La": "4 C (2 at 2.73 and 2 at 2.83 Å), 10 B at 2.82 to 2.97 Å and 5 La (2 at 3.48, 2 at 3.59 and 1 at 3.65 Å)", "B1": "1 C at 1.61 Å, 2 B at 1.78 and 1.88 Å and 6 La (2 at 2.90, 2 at 2.96 and 2 at 2.97 Å)", "B2": "2 C at 1.60 and 1.68 Å, 2 B at 1.78 and 2.08 Å and 4 La (2 at 2.82 and 2 at 2.87 Å)", "C": "3 B (1 at 1.60, 1 at 1.61 and 1 at 1.68 Å) and 4 La (2 at 2.73 and 2 at 2.83 Å)"}, "lowest_mixture_of_other_formulas": [{"formula": "LaBC", "space_group": "P2_12_12_1", "share_of_atoms": 0.375, "formation_energy_eV_per_atom": -0.489, "structure_is_from": "the Materials Project"}, {"formula": "LaB4", "space_group": "P4/mbm", "share_of_atoms": 0.312, "formation_energy_eV_per_atom": -0.623, "structure_is_from": "the Materials Project"}, {"formula": "LaB2C2", "space_group": "P4/mbm", "share_of_atoms": 0.312, "formation_energy_eV_per_atom": -0.525, "structure_is_from": "the Materials Project"}], "energy_above_that_mixture_meV_per_atom": 77}, "structure": {"cell": {"a": 6.816, "b": 6.901, "c": 4.194}, "sites": [["La", "4g", 0.1773, 0.1979, 0], ["B", "4h", 0.0978, 0.9045, 0.5], ["B", "4h", 0.1497, 0.4707, 0.5], ["C", "4h", 0.045, 0.6777, 0.5]], "relaxed_in": "r²SCAN", "before_relaxation": {"source": "a guess, made by putting other elements into another crystal's structure, and relaxing or resizing it with learned potentials", "space_group": "Pbam", "cell": {"a": 6.804, "b": 6.872, "c": 4.195}, "sites": [["La", "4g", 0.186, 0.1931, 0], ["B", "4h", 0.0988, 0.9017, 0.5], ["B", "4h", 0.1474, 0.4672, 0.5], ["C", "4h", 0.0428, 0.6775, 0.5]]}}, "notes_on_the_results": {"notes": ["Through its 4 C, La shares edges with 4 La, and corners with 4 La (La–C–La 158°). That count leaves out B.", "Another structure of this formula, one built by analogy with a form of CeB₂C, in space group R-3m, lies 55 meV per atom below the crystal. That structure has a formation energy of −0.520 eV per atom and 13.0 Å³ per atom, and is listed with 12 atoms in its primitive cell. On its own mesh of k-points, that structure's gap is zero in r²SCAN.", "The relaxed crystal is itself among the listed phases, one built by analogy with a form of LuB₂C.", "No moments survive from a start with parallel spins.", "Its electrons could fill whole bands, but these overlap the next by at least 0.95 eV."]}, "run_times": {"relaxation_and_ground_state": ["The learned potential PET-MAD, first guess at the structure, which DFT may not use (16 atoms): 15 s on 4 vCPUs (AMD EPYC).", "r²SCAN single point, 2 runs (16 atoms): 17 s (160 k-points, light settings) and 41 s (54 k-points, spin-polarised) on 4 vCPUs (Intel Xeon).", "r²SCAN single point, 2 runs (16 atoms): 7 s (160 k-points, spin-polarised, light settings) and 10 s (450 k-points) on 16 vCPUs (Intel Xeon).", "r²SCAN relaxation (16 atoms, 192 k-points, 7 steps): 19 s on 16 vCPUs (Intel Xeon).", "r²SCAN single point with band energies (16 atoms, 224 k-points, bands at 189 k-points): 15 s on 16 vCPUs (Intel Xeon).", "Together these used 18 vCPU-minutes."]}}